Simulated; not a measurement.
{"formula": "Na2CeSnSe4", "space_group": "P2/m", "property": "electric field gradients and quadrupole couplings", "method": {"name": "r²SCAN+rVV10", "program": "dft", "known_error": "In our tests on 74 crystals, none a known magnet or with a U, 83 quadrupole couplings lay typically 10% from the measured ones, but small ones can be far off, and in four salts with nearly degenerate d orbitals Fe's Mössbauer splittings were mostly 1.6 to 3 times too large."}, "notes": ["The gradients are for atoms at rest. Vzz is the tensor's principal value of largest size. A coupling is the size of eQVzz/h, for the isotope's tabulated quadrupole moment Q (Stone, IAEA, INDC(NDS)-0833, 2021). A site's number counts its element's sites in the structure's order.", "Spin–orbit coupling is left out, which can move the gradients at and beside Ce and Sn. In our tests it moved some heavy elements' by next to nothing, and Bi's in Bi₂Se₃ by over half.", "The gradients are those of the magnetic state, whose order, uneven filling of the orbitals or slight distortion can give a site a gradient or an asymmetry that the structure's symmetry forbids. Where it makes a site's atoms differ, the largest is given. An NQR line leaves out the hyperfine field of that order, which would split it.", "The remaining notes are on the crystal's structure and ground state.", "r²SCAN leaves the 4f electron of trivalent Ce at the Fermi level, which can make an insulator a metal. A partly filled 4f shell has several states in r²SCAN, and a calculation can end in one that is up to 0.1 eV per atom above the lowest.", "r²SCAN+rVV10 can give a metal moments that are too large, or that the real one lacks, and can choose the wrong order."], "caution": "Some of these results are doubtful; see the notes after them.", "structure": {"cell": {"a": 7.273, "b": 4.171, "c": 7.288, "beta": 109.19}, "sites": [["Na", "1a", 0, 0, 0], ["Na", "1f", 0, 0.5, 0.5], ["Ce", "1e", 0.5, 0.5, 0], ["Sn", "1g", 0.5, 0, 0.5], ["Se", "2m", 0.2625, 0, 0.7498], ["Se", "2n", 0.2639, 0.5, 0.2569]], "relaxed_in": "r²SCAN+rVV10", "starting_structure": "a calculated one from the Alexandria database"}, "values": {"sites": {"Na1": {"Vzz_1e21_V_per_m2": -0.16, "asymmetry": 0.48, "Vzz_axis": "at 49° to its shortest bond (to Se)", "isotope": "23Na", "quadrupole_coupling_size_MHz": 0.393, "highest_NQR_line_MHz": 0.204}, "Na2": {"Vzz_1e21_V_per_m2": -0.06, "asymmetry": 0.77, "Vzz_axis": "at 56° to its shortest bond (to Se)", "isotope": "23Na", "quadrupole_coupling_size_MHz": 0.155, "highest_NQR_line_MHz": 0.085}, "Ce": {"Vzz_1e21_V_per_m2": null}, "Sn": {"Vzz_1e21_V_per_m2": 0.94, "asymmetry": 0.97}, "Se1": {"Vzz_1e21_V_per_m2": 14.9, "asymmetry": 0.05}, "Se2": {"Vzz_1e21_V_per_m2": -16.3, "asymmetry": 0.07}}}, "ground_state": {"method": "r²SCAN+rVV10", "program": "dft", "energy_above_hull_meV_per_atom": 30, "magnetic_order": "ferromagnetic", "kind_of_order_is_decided_in_this_method": false}, "notes_on_the_results": {"notes": ["In 10²¹ V/m², Vzz comes out as +2.38 (asymmetry 0.14) at Ce. That isn't given as a value, since the f shell may be partly filled, and this calculation can't be relied on for which of its orbitals are filled.", "At Sn, Se1 and Se2, a coarser mesh of k-points may change the gradient by up to a quarter, or by 0.04 × 10²¹ V/m² where it is small.", "Where the asymmetry is near 1, Vzz's sign and axis say little.", "The remaining notes are on the crystal's structure and ground state.", "The magnetic order is undecided, since the lowest states are too close to rank with confidence."]}, "run_times": {"this_property": ["r²SCAN+rVV10 single point with electric field gradients, 2 runs (8 atoms, spin-polarised): 2.2 min (972 k-points) and 7.9 min (1,936 k-points) on 16 vCPUs (Intel Xeon)."]}}